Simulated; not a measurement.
{"formula": "CsKC4N6", "space_group": "C2/c", "property": "lattice thermal conductivity", "of": {"temperature_K": 300}, "method": {"name": "the phonons' Boltzmann equation with three-phonon, four-phonon and isotope scattering, and wave-like tunnelling between branches, on forces from r²SCAN", "program": "The DFT code, phono3py 4.13 and FourPhonon 1.3, with our own scripts for the force constants", "known_error": "In our tests near 300 K, some in PBEsol, crystals that were too anharmonic for this method or had imaginary modes came out at 0.3 to 4 times the measured value."}, "notes": ["Cs and K are ordered here on sites with like surroundings, over which a real sample may mix them at random. The conductivity is the ordered model's. Scattering by disorder is left out, so the disordered alloy's may be several times lower, above all where it mixes unlike masses.", "An element's sites are numbered in the order in which the structure lists them.", "Wavevectors q are in the reciprocal axes of the conventional cell.", "The remaining notes are on the crystal's structure and ground state.", "The gap in r²SCAN is typically 20 to 30% too narrow, by our tests."], "caution": "Some of these results are doubtful; see the notes after them.", "structure": {"cell": {"a": 13.958, "b": 9.933, "c": 14.553, "beta": 117.99}, "sites": [["Cs", "8f", 0.1869, 0.0685, 0.4159], ["K", "8f", 0.0459, 0.2496, 0.6319], ["C", "8f", 0.0169, 0.4015, 0.1092], ["C", "8f", 0.1114, 0.0959, 0.1231], ["C", "8f", 0.1735, 0.3905, 0.2617], ["C", "8f", 0.2458, 0.3024, 0.8855], ["N", "8f", 0.0637, 0.0372, 0.1587], ["N", "8f", 0.0636, 0.3615, 0.4598], ["N", "8f", 0.1043, 0.4571, 0.181], ["N", "8f", 0.1534, 0.1611, 0.0736], ["N", "8f", 0.1569, 0.2642, 0.8577], ["N", "8f", 0.2419, 0.3401, 0.3366]], "relaxed_in": "r²SCAN", "starting_structure": "a calculated one from the Materials Cloud three-dimensional crystals database, as copied in the data set Massive Atomic Diversity"}, "values": {"conductivity_W_per_m_K": null}, "ground_state": {"method": "r²SCAN", "program": "dft", "energy_above_hull_meV_per_atom": 124, "magnetic_order": "none"}, "notes_on_the_results": {"notes": ["The conductivity isn't settled, since at 300 K the calculated widths of its phonons are on average 87.4% of their frequencies, counting none as over 100%, and we trust this perturbation theory only up to 8%. Without four-phonon scattering, whose calculated rates are unsure once they are so high, the mean width would be 11.0%. The fitted force constants give no imaginary phonon.", "The solution itself came to 1.96 W/(m K), as a mean over directions. That and the figures below may be far off, and count as no values. In our tests, crystals that were too anharmonic mostly came out at 0.4 to 0.9 times their measured conductivities, but CuI at 4 times. The force constants were fitted to the forces in 70 randomly displaced supercells, with Born charges found by perturbation theory with r²SCAN.", "By direction, the solution came to 2.32 W/(m K) along a, 1.05 along b and 1.39 along c, and its principal values are 1.05, 1.11 and 3.73. The lowest lies along b.", "The heat capacity is 1.52 MJ/(m³ K). In displacements as large as classical thermal motion's, the cubic forces are 17% of the harmonic ones. The strongest bonds set that figure, which says little of a loosely held atom. Over all the modes, most of which carry little heat, the phonons' widths are on average 87.4% of their frequencies, and would be 11.0% without four-phonon scattering. Four-phonon collisions make 90% of the scattering of those that carry the heat.", "Half of the heat is carried by phonons below 22 cm⁻¹, and nine tenths below 142, in a spectrum that reaches 2274 and whose widest gap runs from 1398 to 2205. Half is carried by free paths of over 0.12 nm, in modes that hold 0.45% of the heat capacity. Half is carried by phonons that are faster than 1.3 km/s, and half by those that live longer than 0.10 ps. These medians follow whichever modes still carry the heat, so more scattering can raise them. Those figures are of the mean over directions. In the worst one, half of the heat is carried by modes that hold 0.14% of the heat capacity, and the carriers' velocities have a median component that way of 0.89 km/s, and their lifetimes a median of 0.18 ps. In the best, those are 0.27%, 0.90 km/s and 0.10 ps.", "By frequency, in steps of 25 cm⁻¹ from zero, the shares of the heat are 52, 11, 7, 10, 6, 5, 2, 1 and 5%, with 1% above 225. By branch, counted from the lowest at each wavevector, the first 6 carry 24, 26, 6, 1, 1 and 1%, and the other 138 together 42%.", "These are the 8 modes with the largest shares of the heat on this mesh of 90 wavevectors, each with its number of equivalent wavevectors, its frequency, speed and lifetime, and their joint share: branch 1 at q = (0, 1/5, 1/3), ×4, 17 cm⁻¹, 1.4 km/s, 0.71 ps, 14.7%; branch 2 at q = (0, 1/5, 0), ×2, 10 cm⁻¹, 1.5 km/s, 0.97 ps, 10.1%; branch 1 at q = (0, 0, 1/3), ×2, 14 cm⁻¹, 1.5 km/s, 0.36 ps, 5.2%; branch 2 at q = (0, 1/5, 1/3), ×4, 19 cm⁻¹, 1.5 km/s, 0.18 ps, 3.9%; branch 2 at q = (1/3, 1/5, 0), ×4, 20 cm⁻¹, 1.6 km/s, 0.13 ps, 3.0%; branch 3 at q = (0, 1/5, 0), ×2, 19 cm⁻¹, 2.5 km/s, 0.08 ps, 2.2%; branch 2 at q = (1/3, 0, 0), ×2, 17 cm⁻¹, 1.8 km/s, 0.10 ps, 1.8%; branch 2 at q = (0, 2/5, 0), ×2, 20 cm⁻¹, 1.5 km/s, 0.22 ps, 1.8%. The modes nearest Γ also stand for the longer waves that the mesh misses, so their shares, and those of the lowest frequencies, depend on the mesh. The four-phonon rates are sampled at random, so the lifetime and share of a mode that is scattered mostly that way can be far off.", "It would be 5% higher without four-phonon scattering, the same with one isotope of each element, and the same by relaxation times. Tunnelling between modes gives 100% of it, or 2.0 W/(m K), which is left out of the shares of the heat above. In grains of 100 nm, whose walls scatter every phonon, it is 1.96 W/(m K), or 100% as much. That includes 2.0 W/(m K) of tunnelling, which was calculated again with the walls' scattering added to the modes' widths. Of the heat in those grains, tunnelling aside, half is carried below 23 cm⁻¹ and nine tenths below 143, and the lowest three branches carry 56%. With tunnelling, the conductivity within such a grain is 2.32 W/(m K) along a, 1.05 along b and 1.39 along c. Tunnelling isn't calculated again for the mean values without four-phonon scattering and with one isotope of each element, but is held at 2.0 W/(m K).", "By the fitted force constants, the lowest optical mode at Γ is 27 cm⁻¹, with 60% of its kinetic energy on Cs, 26% on N (11% on N3) and 11% on C; and the lowest mode of the waves that double the cell, at q = (0, 0, 1/2), is 20 cm⁻¹, moving the atoms mostly along b, with 49% of its kinetic energy on Cs, 27% on N, 14% on C and 11% on K. Under 40 cm⁻¹ the fit can be off by tens of cm⁻¹, and can hide a weak instability. A mode can be low because its atoms are heavy, so these shares needn't show which atom is held most loosely.", "At 300 K its phonons are strongly damped. Heat then also shifts their frequencies, which is left out, and can change the value by a third or more. The widths and the four-phonon share may be too high, and the conductivity too low, since the crystal has stiff bonds, with phonons up to 2274 cm⁻¹, and where such bonds swing, as in a molecular ion, this method can overstate four-phonon scattering.", "In its harmonic spectrum, by frozen waves, a mode at Γ or on the zone's boundary is too soft, beside the calculation's noise, to be sure of its frequency or that it's real."]}, "run_times": {"this_property": ["Drawing of randomly displaced supercells: 7 s on 4 vCPUs (Intel Xeon).", "r²SCAN single point, 74 runs: from 9 s (144 atoms, 2 k-points) to 72 s (240 atoms, 4 k-points) on 16 vCPUs, summing to 29 min.", "r²SCAN DFPT permittivity and Born charges with their ground state (48 atoms, 15 k-points, further k-points of its own for the field's response): 52 s on 16 vCPUs (Intel Xeon).", "phono3py and FourPhonon, phonon Boltzmann transport with three-phonon scattering and randomly sampled four-phonon processes, after a fit of force constants to given forces (48 atoms, 90 three-phonon q-points): 28 min on 16 vCPUs (AMD EPYC).", "Together these used 15 vCPU-hours."]}}